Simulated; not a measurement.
{"what": "Modifying a surface, as before an etch: added N, on bare Mo(211)", "coverage": "1 N atom in the cell, which is 1.0 per nm², or 1/8 for each (1×1) cell of the unreconstructed face", "series": "The coverage changes, through 1, 2, 4, 6, 8, 12 and 16 in the cell.", "method": "Plane-wave PAW DFT in our DFT code, with a smooth cutoff centred on 570 eV, a shifted 3×4 mesh, a dipole correction, and Gaussian smearing of 0.2 eV, extrapolated to zero. Slabs and gases were relaxed in r²SCAN+rVV10. RPBE and rev-vdW-DF2 are single points on the r²SCAN+rVV10 structures and lattice, and of those only rev-vdW-DF2 has dispersion. The cell keeps the untreated lattice, so a modified layer can be strained. Energies have no zero-point, thermal or spin–orbit terms, and none is a barrier. Each slab's energy had a search for lower electronic states, spin-polarised ones included. Each gas is the lowest of a few shapes, in each functional's own lowest spin, which needn't be the measured ground state.", "starting_surface": "Mo₆₄, over 96.8 Å². The slab was cut from the bulk crystal, with 8 atomic layers. The lowest 3 are held at the bulk's places.", "search": "Basin hopping with short anneals, on the learned potentials PET-MAD-XS and PET-MAD-S (1.6), which have no spin, tried 5,898 structures, with the added atoms on the surface, in its bonds and beneath it. The surface's own atoms could move, but none was added or lost. A structure didn't count if a molecule had come off, if two like added atoms had bonded, if one lay among the held atoms, or if it stood over 6 Å above the starting top. DFT calculated 5 of them and relaxed 3, with PET-MAD-S choosing the optimiser's steps. The lowest in this cell needn't be the real surface's form, nor one that it can reach.", "known_errors": "This kind's check against measurements passed for structures, and missed for energies and levels. In r²SCAN+rVV10, 25 bond lengths of adatoms on metals, Si and Ge were off by a mean 1.3% (0.03 Å), and the commonest site was right in all 30 layers, though for I on Ni(100) the lowest structure was a rebuilt one, and not the measured overlayer. It overbound H, O, Cl and I on metals by a mean 12% of the bond to the free atom (0.41 eV in 14 cases, against a mark of 8%), and by 28% in the four with a halogen. On those 14, rev-vdW-DF2 erred by 12% and RPBE by 5%. They take the lowest calculated coverage, which can be below the measured one. In r²SCAN+rVV10, eight changes of a work function, ionisation energy or electron affinity were off by a mean 38% (0.51 eV, against a mark of 25%), and 11 of 12 measured signs were right. The largest error was 87% (2.6 eV), for O on diamond, where the search found a rebuilt layer that the real surface needn't have. Against nine measured enthalpies of reactions among main-group gases, the bare electronic energies were off by a mean 2% (0.16 eV) in r²SCAN+rVV10, 8% in RPBE, 5% in rev-vdW-DF2 and 2% in HSE06. Against four of tungsten's fluorides, which also lack spin–orbit coupling, r²SCAN+rVV10 overbound by a mean 7% (0.9 eV). Removal energies haven't been checked against measurements, and aren't etch rates. They can jump by several eV between coverages, with how well the hole heals. Of about 1,600 whose remaining atoms another calculation also reached, a fifth were over 10% lower with the rest in its lowest known form. RPBE's removal energies can be far below the others'. In one test each on Si, TiN and HfO₂, relaxing the slabs in RPBE at its own volume raised them by 1, 5 and 19% (up to 0.65 eV), which closed under a fifth of that difference. A second search, twice as hard and from another seed, ended over 0.05 eV a cell above or below the first in 3 of 78 plain overlayers, and in 33 of 76 rebuilt layers. Those 33 differed by a median 3% of the mean reaction energy (0.04 eV), and four by over 10%. On the same structures and one k-point, VASP differed from our DFT code by a mean 0.7% in both 173 reaction energies (0.01 eV) and 100 removal energies (0.03 eV).", "doubts": ["Some of these results are doubtful; see the notes after them."], "lowest_structure_in_r²SCAN+rVV10": "The added atoms lie on the surface, and break none of its back bonds.", "reaction_energies_eV (negative is downhill)": [{"reaction": "1/2 N₂(g) → N(surface)", "mean_from_the_starting_surface": {"r²SCAN+rVV10": -1.54, "RPBE": -1.02, "rev-vdW-DF2": -1.46}, "methods_on_its_sign": "they agree"}, {"reaction": "N(g) → N(surface)", "mean_from_the_starting_surface": {"r²SCAN+rVV10": -6.33, "RPBE": -6.08, "rev-vdW-DF2": -6.61}, "methods_on_its_sign": "they agree"}, {"reaction": "NH₃(g) → N(surface) + 3/2 H₂(g)", "mean_from_the_starting_surface": {"r²SCAN+rVV10": -0.54, "RPBE": -0.22, "rev-vdW-DF2": -0.62}, "methods_on_its_sign": "they agree"}], "taking_off_an_atom": {"about": "The energy to take one atom of the surface into the gas, alone or with ligands from within 5 Å. PET-MAD-S ranked up to 12 unlike atoms that have enough within that reach, mostly with only their own and the nearest others, and DFT relaxed what the easiest of those left behind. That had no further search, so each value is an upper bound on its reaction's energy in this cell. A lone atom was taken from a modified site. Bonds and moves are net changes, since a like atom can drop into the hole. Only these products were tried.", "from_this_surface": [{"leaves_as": "Mo(g)", "its_unpaired_electrons_in_r²SCAN+rVV10": 6, "energy_eV": {"r²SCAN+rVV10": 7.29, "RPBE": 6.65, "rev-vdW-DF2": 7.93}, "methods_on_the_sign": "they agree", "bonds_cut": {"Mo–Mo": 5, "Mo–N": 1}, "atoms_tried": 3, "largest_move_of_the_rest_Å": 0.13, "doubts": ["Some of these results are doubtful; see the notes after them."], "notes_on_the_results": {"doubts": ["It's magnetic in r²SCAN+rVV10 (1.5 μB over all atoms) but hardly or not at all in RPBE, so that may be r²SCAN's known excess of magnetism.", "In r²SCAN+rVV10 the program warned of: unconfirmed state.", "In RPBE the program warned of: unconfirmed state.", "In rev-vdW-DF2 the program warned of: unconfirmed state."]}}], "from_the_starting_surface": [{"leaves_as": "Mo(g)", "its_unpaired_electrons_in_r²SCAN+rVV10": 6, "energy_eV": {"r²SCAN+rVV10": 7.0, "RPBE": 6.47, "rev-vdW-DF2": 7.65}, "methods_on_the_sign": "they agree", "bonds_cut": {"Mo–Mo": 5}, "atoms_tried": 3, "largest_move_of_the_rest_Å": 0.06, "doubts": ["Some of these results are doubtful; see the notes after them."], "notes_on_the_results": {"doubts": ["It's magnetic in r²SCAN+rVV10 (1.6 μB over all atoms) but hardly or not at all in RPBE, so that may be r²SCAN's known excess of magnetism.", "In r²SCAN+rVV10 the program warned of: unconfirmed state.", "In RPBE the program warned of: unconfirmed state.", "In rev-vdW-DF2 the program warned of: unconfirmed state."]}}]}, "the_modified_layer": {"about": "All in r²SCAN+rVV10, as means over each group. For the surface's own atoms, two numbers are the values before and after the modification. Bonds are judged by distance. A back bond joins two of the starting surface's atoms, other than H and terminal groups, and counts as broken once it's 25% longer or another atom has gone into it. ICOHP (more negative for a stronger covalent bond, and not a bond energy) and the bond order ICOBI come from our DFT code's own, still provisional projection, and compare only between bonds of the same elements. Bader's charges are left out where their basins are in doubt. Löwdin's depend on the projection, and show only trends.", "added_atoms": [{"atoms": "1 N, bonded to 3 Mo", "height_over_those_Å": 1.02, "Bader_charge_e": -1.28, "Löwdin_charge_e": -0.7, "N–Mo": {"length_Å": 1.984, "range_Å": [1.94, 2.07], "ICOHP_eV": -5.32, "ICOBI": 0.81}}], "lowest_and_highest_added_atom_over_the_starting_top_Å": [0.75, 0.75], "mean_distance_to_the_nearest_like_added_atom_Å": {"N": 8.89}, "the_surface's_atoms": [{"atoms": "3 Mo, bonded to 1 N of the added atoms", "rise_Å": 0.08, "Bader_charge_e": [-0.09, 0.38], "change_of_Löwdin_charge_e": 0.25, "back_bonds_an_atom": {"before": 5.7, "kept": 5.7, "new": {"Mo": 0.7}}, "kept_back_bonds": {"to": "Mo", "length_Å": [2.669, 2.733], "ICOHP_eV": [-2.4, -2.03], "ICOBI": [0.668, 0.544]}}], "broken_back_bonds_in_the_cell": 0, "the_cell's_net_and_summed_absolute_moments_μB": {"before": [0.0, 1.5], "after": [-0.12, 1.3], "note": "1.1 of that last sum lies on the held atoms at the slab's back, and not in the modified layer."}}, "levels_eV": {"work_function_before_and_after": {"r²SCAN+rVV10": [4.2, 4.27], "RPBE": [3.93, 4.02], "rev-vdW-DF2": [4.35, 4.45]}, "its_change": {"r²SCAN+rVV10": 0.08, "RPBE": 0.09, "rev-vdW-DF2": 0.09}}, "other_structures": {"others_that_r²SCAN+rVV10_relaxed_to_within_0.01_to_0.2_eV_a_cell": 1, "some_with_other_sites_or_bonds (which needn't be the next lowest)": [{"r²SCAN+rVV10_energy_above_this_one_eV_a_cell": 0.19, "added_atoms": "1 N bonded to 4 Mo. Broken bonds of the surface's own: 0."}]}, "structure": {"about": "Relaxed in r²SCAN+rVV10, in Cartesian Å, and without its 32 deepest atoms.", "cell": [[10.891, 0.0, 0.0], [0.0, 8.893, 0.0], [0.0, 0.0, 28.0]], "added": ["N 10.27 3.40 11.53"], "others": ["Mo 8.85 4.54 10.86", "Mo 0.92 4.34 10.80", "Mo 6.25 4.49 10.80", "Mo 3.62 8.88 10.79", "Mo 0.93 8.87 10.78", "Mo 3.64 4.45 10.78", "Mo 9.08 8.87 10.78", "Mo 6.31 0.01 10.77", "Mo 9.98 2.23 9.85", "Mo 9.98 6.66 9.71", "Mo 1.82 6.68 9.71", "Mo 7.25 2.23 9.70", "Mo 4.52 6.67 9.70", "Mo 4.54 2.22 9.69", "Mo 7.24 6.71 9.69", "Mo 1.87 2.19 9.67", "Mo 8.25 0.01 8.42", "Mo 0.08 8.88 8.42", "Mo 0.06 4.44 8.41", "Mo 8.20 4.44 8.41", "Mo 2.79 4.45 8.40", "Mo 5.51 0.01 8.40", "Mo 5.51 4.46 8.40", "Mo 2.79 8.88 8.39", "Mo 9.11 2.22 7.16", "Mo 0.92 2.22 7.16", "Mo 9.11 6.67 7.16", "Mo 6.39 2.22 7.16", "Mo 0.93 6.66 7.15", "Mo 6.38 6.68 7.14", "Mo 3.66 2.23 7.14", "Mo 3.66 6.67 7.14"]}, "notes_on_the_results": {"doubts": ["It's magnetic in r²SCAN+rVV10 (1.3 μB over all atoms) but hardly or not at all in RPBE, so that may be r²SCAN's known excess of magnetism.", "Of the starting surface: It's magnetic in r²SCAN+rVV10 (1.5 μB over all atoms) but hardly or not at all in RPBE, so that may be r²SCAN's known excess of magnetism."]}, "run_times": ["r²SCAN+rVV10 relaxation of the starting surface in our DFT code, with other functionals' single points (64 atoms): 2,673 s on 32 vCPUs (AMD EPYC).", "r²SCAN+rVV10 relaxations of a gas in our DFT code, with other functionals' single points, 5 runs (1 to 4 atoms): 29 to 924 s each on 8 vCPUs (AMD EPYC, Intel Xeon).", "relaxations with the treatment undone, on the learned potential PET-MAD-S (1.6): 16 s on 32 vCPUs (AMD EPYC).", "r²SCAN+rVV10 relaxations of the surfaces that products leave behind, in our DFT code, with other functionals' single points, 2 runs (63 to 64 atoms): 2,198 to 8,696 s each on 32 vCPUs (AMD EPYC, Intel Xeon).", "basin hopping on the learned potentials PET-MAD-XS and PET-MAD-S (1.6), 2 runs (65 atoms): 498 to 573 s each on 16 vCPUs (AMD EPYC, Intel Xeon).", "r²SCAN+rVV10 relaxations of a coverage's candidates in our DFT code, with other functionals' single points (65 atoms): 8,693 s on 32 vCPUs (AMD EPYC)."]}